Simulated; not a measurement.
{"formula": "Sc3AgO", "space_group": "I4/mcm", "property": "electric field gradients and quadrupole couplings", "method": {"name": "r²SCAN", "program": "dft", "known_error": "In our tests on 74 crystals, 83 quadrupole couplings of various elements lay typically 10% from the measured ones, and within 25% four times in five, though small ones can be far off."}, "notes": ["The gradients are for atoms at rest. Vzz is the tensor's principal value of largest size. A coupling is the size of eQVzz/h, for the isotope's tabulated quadrupole moment Q (Stone, IAEA, INDC(NDS)-0833, 2021). A site's number counts its element's sites in the structure's order.", "The remaining notes are on the crystal's structure and ground state.", "r²SCAN puts Cu's and Ag's filled d levels too high, so such a compound's gap is typically 0.6 to 1.1 eV too narrow, and can close."], "caution": "Some of these results are doubtful; see the notes after them.", "structure": {"cell": {"a": 6.155, "c": 8.913}, "sites": [["Sc", "4a", 0, 0, 0.25], ["Sc", "8h", 0.1998, 0.6998, 0], ["Ag", "4b", 0, 0.5, 0.25], ["O", "4c", 0, 0, 0]], "relaxed_in": "r²SCAN", "starting_structure": "a calculated one from the Open Quantum Materials Database"}, "values": {"sites": {"Sc1": {"Vzz_1e21_V_per_m2": -0.6, "asymmetry": 0.0, "Vzz_axis": "along c (towards a neighbouring O)", "isotope": "45Sc", "quadrupole_coupling_size_MHz": 3.18, "highest_NQR_line_MHz": 0.682}, "Sc2": {"Vzz_1e21_V_per_m2": 1.48, "asymmetry": 0.48, "Vzz_axis": "along c", "isotope": "45Sc", "quadrupole_coupling_size_MHz": 7.9, "highest_NQR_line_MHz": 1.65}, "Ag": {"Vzz_1e21_V_per_m2": 0.01}, "O": {"Vzz_1e21_V_per_m2": 0.35, "asymmetry": 0.0, "isotope": "17O", "quadrupole_coupling_size_MHz": 0.218, "highest_NQR_line_MHz": 0.065}}}, "ground_state": {"method": "r²SCAN", "program": "dft", "energy_above_hull_meV_per_atom": 0, "magnetic_order": "none"}, "notes_on_the_results": {"notes": ["At Ag and O, a coarser mesh of k-points may change the gradient by up to a quarter, or by 0.04 × 10²¹ V/m² where it is small.", "At Ag the asymmetry comes out as 0.00. Only Vzz is given as a value, and it shows only that the gradient is near zero, since in a metal so small a one may be mostly the k-mesh's noise."]}, "run_times": {"this_property": ["r²SCAN single point with electric field gradients, 2 runs (10 atoms): 9 s (1,152 k-points) and 12 s (13×13×13 k-mesh) on 16 vCPUs (AMD EPYC)."]}}